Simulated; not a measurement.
{"formula": "LaFe2Al3", "space_group": "Cmcm", "property": "altermagnetism and spin splitting", "method": {"name": "r²SCAN", "program": "dft", "known_error": "Its classing of a given order agreed with a second analysis for all 137 antiferromagnets in our tests, so it is as sure as the calculated order and structure."}, "notes": ["The remaining notes are on the crystal's structure and ground state.", "r²SCAN puts the magnetic metals Cr, Fe and Co too low in energy beside many of their compounds, so one that has been made can seem unstable, most of all where that element is among its competing phases.", "r²SCAN can give a metal moments that are too large, or that the real one lacks, and can choose the wrong order."], "caution": "The crystal's structure or ground state is in some doubt; see the notes after the results.", "structure": {"cell": {"a": 10.289, "b": 8.266, "c": 5.079}, "sites": [["La", "4c", 0, 0.1695, 0.25], ["Fe", "8e", 0.2939, 0, 0], ["Al", "4c", 0, 0.5612, 0.25], ["Al", "8g", 0.1981, 0.7705, 0.25]], "relaxed_in": "r²SCAN", "starting_structure": "a calculated one from the Alexandria database"}, "values": {"is_altermagnet": false, "largest_spin_moment_within_a_sphere_μB": 2.4, "best_other_order_less_best_altermagnet_meV_per_magnetic_atom": -352}, "ground_state": {"method": "r²SCAN", "program": "dft", "energy_above_hull_meV_per_atom": 51, "magnetic_order": "antiferromagnetic"}, "notes_on_the_results": {"notes": ["In the calculated order, spins are parallel out to 2.54 Å, and opposed in 2/3 of the Fe–Fe pairs at 4.23 Å and in 2/3 at 4.94 Å. The real crystal's pattern can be another.", "It isn't an altermagnet, since a translation takes one spin's atoms to the other's, which makes the two spins' bands the same at every k-point. Of the orders that were searched, the best altermagnet lies 352 meV per Fe higher. That compares the best order of each sort on the structure and k-points of the search's rougher runs, and so leaves out what each gains by relaxing.", "The remaining notes are on the crystal's structure and ground state.", "In its magnetic order, a distortion shifts atoms by up to 0.02 Å, which is averaged out in the structure that is given."]}}